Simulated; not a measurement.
{"formula": "Pd2TiSn", "space_group": "Fm-3m", "property": "surface energy and work function", "of": {"face": "(1 1 0)", "termination": "Pd2TiSn, with Pd2TiSn at 2.27 Å beneath it as cut"}, "method": {"name": "r²SCAN on a slab", "program": "dft", "known_error": "In our r²SCAN tests, work functions were 0.2 eV too low on average and up to 0.7 (37 faces of 16 crystals), and five elements' mean surface energies within 21% of measurement; compounds' are untested."}, "notes": ["The surface stress is rough: in our test on one face of a metal, it went from 0.8 to 1.9 N/m with the mesh and the thickness.", "The cut breaks 13.7 Pd–Pd (3.21 Å), 13.7 Pd–Sn (2.78 Å), 13.7 Pd–Ti (2.78 Å) and 13.7 Ti–Sn (3.21 Å) bonds per nm², for the two new faces together.", "The slab is bare and stoichiometric. A learned potential (PET-OMat) chose its cut and starting positions, from which r²SCAN relaxed it. A reconstruction may have been missed, and no other thickness was tried.", "The values leave out spin–orbit coupling."], "structure": {"cell": {"a": 6.418}, "sites": [["Pd", "8c", 0.25, 0.25, 0.25], ["Ti", "4a", 0, 0, 0], ["Sn", "4b", 0.5, 0.5, 0.5]], "relaxed_in": "r²SCAN", "starting_structure": "a calculated one from the Materials Cloud three-dimensional crystals database, as copied in the data set Massive Atomic Diversity", "slab": {"atoms": 28, "thickness_A": 15.9, "surface_cell": {"a": 4.54, "b": 6.42, "gamma": 90.0}}}, "values": {"surface_energy_J_per_m2": 1.35, "work_function_eV": 4.42, "tensile_surface_stress_averaged_over_directions_N_per_m": 2.7, "outer_atoms_move_out_from_slab_middle_A": {"Pd": -0.14, "Ti": -0.08, "Sn": 0.17}}, "ground_state": {"method": "r²SCAN", "program": "dft", "energy_above_hull_meV_per_atom": 25, "magnetic_order": "none"}, "run_times": {"this_property": ["The learned potential PET-OMat, first guess at the structure, which DFT may not use (4 atoms): 6 s on 4 vCPUs (Intel Xeon).", "The learned potential PET-OMat, screening and relaxations of candidate slabs, 3 runs (at most 112 atoms): from 41 s (1 face) to 81 s (8 faces) on 16 vCPUs (Intel Xeon), summing to 2.8 min.", "r²SCAN relaxation in a fixed cell, 5 runs (cell with vacuum): from 19 s (16 atoms, 64 k-points, 6 steps) to 2.7 min (40 atoms, 32 k-points, 8 steps) on 16 vCPUs (AMD EPYC), summing to 5.0 min.", "r²SCAN single point, 4 runs (cell with vacuum): from 18 s (20 atoms, 144 k-points) to 61 s (40 atoms, 72 k-points) on 16 vCPUs (AMD EPYC), summing to 3.0 min.", "r²SCAN single point, 6 runs: from 22 s (4 atoms, 2,592 k-points) to 1.9 min (8 atoms, 1,512 k-points) on 4 vCPUs (AMD EPYC), summing to 6.0 min.", "Together these used 3.3 vCPU-hours.", "These runs were for 5 cuts of its faces together."]}}